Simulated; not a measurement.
{"formula": "ZrZnIn", "space_group": "C2/m", "property": "plasma frequency and Fermi velocity", "method": {"name": "r²SCAN", "program": "The DFT code and BoltzTraP2 26.3.1", "known_error": "In our tests on 28 metals, its plasma frequencies missed the measured ones by 13% in the median and were mostly too high, most of all in the magnets Fe and FeSn, at 1.7 and 2.6 times the measured."}, "notes": ["BoltzTraP2 interpolated the bands from 485 irreducible k-points. The sums over the Fermi surface are at 300 K, without spin–orbit coupling. The plasma frequency is Drude's, unscreened. All electrons are taken to have one mean free path λ, which isn't calculated. Correlations that make electrons heavier are left out."], "structure": {"cell": {"a": 10.51, "b": 4.127, "c": 6.896, "beta": 128.22}, "sites": [["Zr", "4i", 0.0723, 0, 0.3287], ["Zn", "4i", 0.357, 0, 0.3295], ["In", "4i", 0.3323, 0, 0.9051]], "relaxed_in": "r²SCAN", "starting_structure": "a calculated one from the Alexandria database"}, "values": {"plasma_frequency_eV": 3.88, "rms_fermi_velocity_1e5_m_per_s": 4.8, "resistivity_times_mean_free_path_1e-16_ohm_m2": 16.3, "lowest_plasma_frequency_eV": 3.25, "highest_plasma_frequency_eV": 4.47, "resistivity_times_mean_free_path_along_best_axis_1e-16_ohm_m2": 12.4, "resistivity_times_mean_free_path_along_worst_axis_1e-16_ohm_m2": 22.2}, "ground_state": {"method": "r²SCAN", "program": "dft", "energy_above_hull_meV_per_atom": 41, "magnetic_order": "none"}, "notes_on_the_results": {"notes": ["The plasma frequency is 4.47 eV at 16° from c, 3.81 at 16° from the normal to the bc plane and 3.25 along b, with a root mean square of 3.88. On their own k-mesh, these sums have 0.49 states per eV and atom at the Fermi level.", "The resistivity times λ is 12.4 × 10⁻¹⁶ Ω m² at 14° from c, 17.2 at 14° from the normal to the bc plane and 22.2 along b, with a harmonic mean of 16.3.", "The remaining notes are on the crystal's structure and ground state.", "Another structure of this formula, one from OQMD in space group Cmmm, lies 13 meV per atom below the crystal."]}, "run_times": {"this_property": ["r²SCAN single point with band energies (6 atoms, 400 k-points, bands at 186 k-points): 9 s on 4 vCPUs (AMD EPYC).", "r²SCAN single point with band energies, 2 runs (6 atoms, 400 k-points): 8 s (bands at 320 k-points) and 12 s (bands at 485 k-points) on 16 vCPUs (Intel Xeon).", "BoltzTraP2, band interpolation and Boltzmann transport, 2 runs (6 atoms, 5 bands): 4 s (186 irreducible k-points) and 4 s (485 irreducible k-points) on 4 vCPUs (AMD EPYC).", "Together these used 6.5 vCPU-minutes."]}}